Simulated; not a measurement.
{"formula": "Ba2MgAg3Sb4", "space_group": "P-4m2", "property": "Bader charges", "method": {"name": "r²SCAN+rVV10, with Bader's analysis of the density", "program": "our DFT code", "known_error": "In our tests on over 100 crystals, our DFT code's and VASP's mean charges of an element differed by 0.01 e in the median, and by about 0.3 e at most, in perchlorates, where our DFT code's match a calculation with all the electrons."}, "notes": ["Sites are numbered by element in the order of the structure's list, and are given only where an element's atoms differ by 0.05 e or more.", "A Bader charge is not an oxidation state: in a salt it's usually smaller, and in an alloy it also counts how the atoms share the space.", "Our own script averages the atoms' charges, and gives any maximum of the density on a bond between two like atoms of a non-metal or metalloid to those atoms.", "Electrons between the atoms, as in an electride, count as an atom's unless the density has a maximum there.", "The values leave out spin–orbit coupling."], "values": {"mean_charges_e": {"Ba": 1.32, "Mg": 1.55, "Ag": -0.26, "Sb": -0.85}, "charges_of_unlike_sites_e": {"Sb1": -0.36, "Sb2": -0.36, "Sb3": -1.34}, "mean_basin_volumes_Å3": {"Ba": 28.2, "Mg": 7.6, "Ag": 23.0, "Sb": 35.1}}, "structure": {"cell": {"a": 4.832, "c": 11.725}, "sites": [["Ba", "2g", 0, 0.5, 0.2577], ["Mg", "1a", 0, 0, 0], ["Ag", "1b", 0.5, 0.5, 0], ["Ag", "2g", 0, 0.5, 0.6303], ["Sb", "1c", 0.5, 0.5, 0.5], ["Sb", "1d", 0, 0, 0.5], ["Sb", "2g", 0, 0.5, 0.8639]], "relaxed_in": "r²SCAN+rVV10", "starting_structure": "a calculated one from the Alexandria database"}, "ground_state": {"method": "r²SCAN+rVV10", "program": "our DFT code", "energy_above_hull_meV_per_atom": 7, "magnetic_order": "none"}, "run_times": {"this_property": ["Our DFT code, r²SCAN+rVV10 single point with Bader charges (10 atoms, 300 k-points): 43 s on 4 vCPUs (AMD EPYC)."]}}